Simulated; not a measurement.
{"reaction": "TaCl4(NH2) → TaCl4 + NH2", "what": "Loss of NH2 from amidotetrachlorotantalum as a radical, in the gas", "ligands": {"NH2": "amido"}, "about": "Each species is calculated as one uncharged molecule in vacuum, in its lowest form found, whatever its form in a real solid, liquid or vapour. Molecules are chosen to fill series, and some have never been made.", "series": ["Loss of NH2 from MCl4(NH2) as a radical, in the gas", "Loss of X from TaCl4X as a radical, in the gas", "Loss of NH2 from Ta(NH2)Z4 as a radical, in the gas", "Loss of NH2 from Ta(NH2)ₙCl₅₋ₙ as a radical, in the gas"], "method": {"program": "The DFT code, in Gaussian basis sets, with all electrons and scalar relativity (X2C).", "structures": "Shapes, conformers and spins were searched with the learned potential OrbMol-v2. The lowest few of each spin were then relaxed in PBE0-D3(BJ), which also gave the harmonic vibrations. That used x2c-TZVPPall on C and H, and the energies' basis on other atoms.", "energies": "Single points on those structures, each with a search for lower electronic states, in x2c-TZVPPall (quadruple zeta from K on) with added diffuse functions, and with no counterpoise correction. Open shells are unrestricted, and so is a singlet where that lowers it. Each species has the spin that is lowest in ωB97M-V, which is the main method. ωB97M(2) is a double hybrid. Its second-order term can fail badly for a partly filled d shell, above all in the first row.", "CCSD(T)": "On restricted Hartree–Fock orbitals, in x2c-TZVPPall, plus MP2's change on going to x2c-QZVPPall with added diffuse functions. Hf to Hg instead have cc-pwCVTZ-PP and cc-pwCVQZ-PP, with core potentials. The valence is correlated, with any shells just under it, and the rest is frozen. It isn't extrapolated to a complete basis.", "thermal_terms": "An ideal gas at 1 bar, of rigid rotors with PBE0-D3(BJ)'s unscaled harmonic vibrations. The entropy of modes under about 100 cm⁻¹ is damped by Grimme's formula. Only one conformer counts, so entropies and free energies of floppy molecules are rough. All the methods share these terms, and the spin–orbit shift.", "charges_and_bond_orders": "Intrinsic charges and spin populations come from the DFT code's own form of intrinsic atomic orbitals, and bond orders are Wiberg–Mayer indices in similar orbitals.", "spin_orbit_coupling": "Its shift is that of self-consistent two-component PBE0, in a triple-zeta basis with spin–orbit core potentials on heavy atoms. A light degenerate radical has its first-order lowering instead, and a free F, Cl or Br atom has its hydride's shift plus that lowering (an atom's from the DFT code's built-in PBE atom)."}, "check_against_measurements": "This reaction counts as unchecked, as the check had too few cases like it. On 30 measured transition metals' bond enthalpies (nearly all to F, Cl or methyl, and none of them to Zr or Hf), ωB97M-V is off by a mean of 18 kJ/mol (4.8%), and passes the marks that were set beforehand.", "check_of_the_search": "Of 139 random reactions that were searched again, with 2.5 times the effort and other random starts, 0 of 263 species and 2 of 32 saddles came out over 4 kJ/mol lower. The largest fall in a barrier was 41 kJ/mol (13%). The reaction enthalpies moved by a mean of 0.1 kJ/mol (0.04%). That leaves out 1 whose repeat hadn't ended.", "products_less_reactants": {"enthalpy_at_298_K_kJ_per_mol": {"ωB97M-V": 346.3, "PBE0-D3(BJ)": 346.2, "r²SCAN-D4": 347.5, "ωB97M(2)": 360.4, "CCSD(T)": 354.7}, "agreement": "The 5 values agree on its sign. They span 14 kJ/mol, or 4% of ωB97M-V's.", "its_parts_kJ_per_mol": {"ωB97M-V electronic energy": 362.9, "spin–orbit shift": -2.8, "PBE0-D3(BJ) zero-point energy": -19.3, "heating to 298 K": 5.5}, "PBE0-D3(BJ)_entropy_at_298_K_J_per_mol_K": 170, "ωB97M-V_Gibbs_energy_at_1_bar_kJ_per_mol": {"298 K": 295, "500 K": 262, "700 K": 229}, "D3(BJ)_dispersion's_part_of_PBE0's_value_kJ_per_mol": 9.5}, "the_broken_bond_in_PBE0-D3(BJ)": {"ligand": "NH2", "distances_Å": {"Ta–N": 1.941}, "bond_order": 1.16, "relaxed_force_constant_N_per_m": 405, "ligand's_intrinsic_charge_e": -0.18, "ligand's_Bader_charge_e": -0.43, "electronic_energy_to_part_the_unrelaxed_fragments_kJ_per_mol": 433, "their_relaxation_afterwards_kJ_per_mol": {"the rest": -64, "the ligand": -6}}, "ceilings_on_the_rate": {"method": "A rough ceiling, as no path was searched: the equilibrium constant, times the rate at which the two products would rejoin if every collision of hard spheres 5 Å across did so, and at most kT/h. A barrier to rejoining, a change of spin or the need to line up makes the real rate lower, perhaps by powers of ten. It's the forward rate alone, in the high-pressure limit, so a small molecule at a reactor's pressure can be far slower, and a surface far faster. The rates aren't checked against measurements, and an error of 10 kJ/mol changes one 8-fold at 300 °C. The methods share their entropies, whose error can be tenfold too, and isn't in the spread.", "200 °C": {"log10_of_the_rate_per_s": {"ωB97M-V": -19.4, "PBE0-D3(BJ)": -19.4, "r²SCAN-D4": -19.5, "ωB97M(2)": -20.9, "CCSD(T)": -20.3}, "spread_across_methods_in_powers_of_ten": 1.6, "in_ωB97M-V": {"set_by": "the products' parting", "ΔH_kJ_per_mol": 345, "log10_of_the_prefactor_of_exp(−ΔH/RT)_per_s": 18.7}}, "300 °C": {"log10_of_the_rate_per_s": {"ωB97M-V": -12.8, "PBE0-D3(BJ)": -12.8, "r²SCAN-D4": -12.9, "ωB97M(2)": -14.1, "CCSD(T)": -13.6}, "spread_across_methods_in_powers_of_ten": 1.3, "in_ωB97M-V": {"set_by": "the products' parting", "ΔH_kJ_per_mol": 345, "log10_of_the_prefactor_of_exp(−ΔH/RT)_per_s": 18.6}}, "400 °C": {"log10_of_the_rate_per_s": {"ωB97M-V": -8.2, "PBE0-D3(BJ)": -8.2, "r²SCAN-D4": -8.3, "ωB97M(2)": -9.3, "CCSD(T)": -8.8}, "spread_across_methods_in_powers_of_ten": 1.1, "in_ωB97M-V": {"set_by": "the products' parting", "ΔH_kJ_per_mol": 343, "log10_of_the_prefactor_of_exp(−ΔH/RT)_per_s": 18.5}}}, "species": [{"species": "TaCl4(NH2)", "name": "amidotetrachlorotantalum", "formula": "H2Cl4NTa", "spin": "singlet", "starts_relaxed": {"by the learned potential": 24, "by DFT, until clearly higher": 3}, "in_PBE0-D3(BJ)": {"bonds_to_the_centre": [{"ligand": "Cl", "count": 2, "distances_Å": {"Ta–Cl": 2.282}, "bond_order": 0.99, "relaxed_force_constant_N_per_m": 246, "ligand's_intrinsic_charge_e": -0.29}, {"ligand": "Cl", "count": 2, "distances_Å": {"Ta–Cl": 2.318}, "bond_order": 0.94, "relaxed_force_constant_N_per_m": 218, "ligand's_intrinsic_charge_e": -0.32}, {"ligand": "NH2", "count": 1, "distances_Å": {"Ta–N": 1.941}, "bond_order": 1.16, "relaxed_force_constant_N_per_m": 405, "ligand's_intrinsic_charge_e": -0.18}], "angles_degrees": {"Cl–Ta–Cl": [92, 121, 171], "Cl–Ta–N": [85, 86, 119]}, "centre's_charge_e": {"intrinsic": 1.4, "Bader": 2.66}, "dipole_moment_D": 2.25, "highest_filled_level_eV": -8.74, "orbital_gap_eV": 5.41, "zero_point_energy_kJ_per_mol": 82.4, "entropy_at_298_K_J_per_mol_K": 406, "strongest_harmonic_infrared_bands_[cm⁻¹,km/mol]": [[364, 159], [401, 126], [524, 156], [710, 91], [3587, 88]], "atoms_Å": "Ta 0.000 0.000 0.000; Cl -1.663 -0.964 -1.230; Cl 1.634 -0.721 -1.478; Cl 0.573 2.189 -0.295; Cl -1.458 0.521 1.727; N 0.943 -1.061 1.323; H 0.654 -1.136 2.286; H 1.775 -1.595 1.121"}}, {"species": "TaCl4", "name": "tantalum tetrachloride", "formula": "Cl4Ta", "spin": "doublet", "⟨S²⟩_in_ωB97M-V": 0.752, "starts_relaxed": {"by the learned potential": 16, "by DFT, until clearly higher": 5}, "in_PBE0-D3(BJ)": {"bonds_to_the_centre": [{"ligand": "Cl", "count": 4, "distances_Å": {"Ta–Cl": 2.266}, "bond_order": 1.06, "relaxed_force_constant_N_per_m": 278, "ligand's_intrinsic_charge_e": -0.29}], "angles_degrees": {"Cl–Ta–Cl": [103, 124]}, "centre's_charge_e": {"intrinsic": 1.15, "Bader": 2.23}, "centre's_intrinsic_spin_population": 0.91, "dipole_moment_D": 0.0, "highest_filled_level_eV": -5.84, "orbital_gap_eV": 2.72, "zero_point_energy_kJ_per_mol": 12.6, "entropy_at_298_K_J_per_mol_K": 382, "strongest_harmonic_infrared_bands_[cm⁻¹,km/mol]": [[107, 7], [392, 58], [406, 204]], "atoms_Å": "Ta 0.000 0.000 0.000; Cl 0.661 -1.938 -0.971; Cl 1.082 1.975 -0.246; Cl 0.254 -0.437 2.209; Cl -1.998 0.399 -0.992"}}, {"species": "NH2", "name": "aminyl radical", "formula": "H2N", "smiles": "[NH2]", "spin": "doublet", "⟨S²⟩_in_ωB97M-V": 0.753}], "run_times": ["search over shapes, conformers and spins, with the learned potential OrbMol-v2, 3 runs (3 to 8 atoms): 13 to 55 s each on 4 vCPUs (AMD EPYC).", "PBE0-D3(BJ) relaxations and vibrations, in the DFT code (8 atoms): 350 s on 8 vCPUs (AMD EPYC).", "single points in four functionals, with PBE0's charges and bond orders, in the DFT code (8 atoms): 60 s on 8 vCPUs (AMD EPYC).", "PBE0-D3(BJ) relaxations and vibrations, in the DFT code, 2 runs (3 to 5 atoms): 11 to 1,761 s each on 4 vCPUs (AMD EPYC).", "single points in four functionals, with PBE0's charges and bond orders, in the DFT code, 2 runs (3 to 5 atoms): 13 to 140 s each on 4 vCPUs (AMD EPYC).", "PBE0 single points without and with spin–orbit coupling, in the DFT code, 3 runs (3 to 8 atoms): 6 to 47 s each on 4 vCPUs (AMD EPYC).", "CCSD(T) in a triple-zeta basis, and MP2 in a quadruple-zeta one, in the DFT code, 2 runs (5 to 8 atoms): 55 to 214 s each on 16 vCPUs (AMD EPYC).", "CCSD(T) in a triple-zeta basis, and MP2 in a quadruple-zeta one, in the DFT code (3 atoms): 6 s on 4 vCPUs (AMD EPYC).", "PBE0-D3(BJ) single points of the two unrelaxed fragments, in the DFT code (5 atoms): 24 s on 4 vCPUs (AMD EPYC)."]}